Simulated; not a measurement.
{"formula": "BaMoO4", "space_group": "I4_1/a", "property": "the optical frequencies, with the atoms that move in each", "method": {"name": "lattice dynamics at Γ, starting from the crystal as relaxed in PBE+U (U = 4.38 eV on Mo)", "program": "our DFT code", "run_in": "PBE+U", "as_run": ["Our DFT code calculated the vibrations at Γ by perturbation theory in PBE+U, for the relaxed crystal."], "in_general": "The harmonic frequencies at the zone centre of the primitive cell are calculated in the ground state's own method and magnetic order, for a metal or an insulator. They leave out the longitudinal shift, anharmonicity and the rest of the zone, so they can't show that a crystal is stable. Against 15 or more crystals' measurements, r²SCAN's and HSE06's highest frequency was typically 2 or 3% off, more if soft. Our DFT code gives the force constants, or VASP the forces on displaced atoms, from which our own scripts take them. The scripts impose the crystal's symmetry and the acoustic sum rule, and find the modes."}, "notes": ["Our DFT code calculated the vibrations at Γ by perturbation theory in PBE+U, for the relaxed crystal."], "structure": {"origin_choice": 2, "cell": {"a": 5.666, "c": 12.909}, "sites": [["Ba", "4a", 0, 0.25, 0.125], ["Mo", "4b", 0, 0.25, 0.625], ["O", "16f", 0.1191, 0.017, 0.7018]], "relaxed_in": "PBE+U (U = 4.38 eV on Mo)", "starting_structure": "a measured one from the Crystallography Open Database"}, "values": {"lowest_optical_vibration_at_Γ_in_cm⁻¹": 78, "highest_vibration_at_Γ_without_the_longitudinal_shift_in_cm⁻¹": 876}, "notes_on_the_results": {"notes": ["Optical vibrations at Γ in cm⁻¹, each with the element that has the largest share of its kinetic energy: 78 (×2, 79% Ba), 79 (52% Mo), 98 (×2, 50% O), 101 (×2, 43% Mo), 110 (53% Ba), 118 (74% Ba), 128 (×2, 69% O), 143 (100% O), 179 (×2, 86% O), 199 (100% O), 275 (85% O), 305 (×2, 81% O), 307 (100% O), 309 (99% O), 338 (92% O), 347 (×2, 88% O), 356 (98% O), 358 (100% O), 774 (×2, 78% O), 778 (80% O), 788 (×2, 78% O), 816 (78% O), 874 (100% O), 876 (100% O). In a polar crystal these are the transverse frequencies.", "Each element's frequency in cm⁻¹, if one of its atoms moved in every primitive cell, all in step, with the other atoms held, as a root mean square over sites and directions: Ba 90, Mo 394 and O 482. The root mean square of all the frequencies at Γ, with the three acoustic ones as zero, is 426 cm⁻¹."]}, "run_times": {"this_calculation": ["Our DFT code, PBE+U DFPT Γ-point phonons with their ground state (12 atoms, 4×4×4 k-mesh): 22 s on 16 vCPUs (AMD EPYC)."]}}